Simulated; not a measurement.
{"formula": "CsRbGeSe2S", "space_group": "C2/m", "property": "Bader charges", "method": {"name": "r²SCAN+rVV10, with Bader's analysis of the density", "program": "our DFT code", "known_error": "In our tests on over 100 crystals, our DFT code's and VASP's mean charges of an element differed by 0.01 e in the median, and by about 0.3 e at most, in perchlorates, where our DFT code's match a calculation with all the electrons."}, "notes": ["A Bader charge is not an oxidation state: in a salt it's usually smaller, and in an alloy it also counts how the atoms share the space.", "Our own script averages the atoms' charges, and gives any maximum of the density on a bond between two like atoms of a non-metal or metalloid to those atoms.", "The remaining notes are on the crystal's structure and ground state.", "The gap in r²SCAN+rVV10 is typically 20 to 30% too narrow, by our tests."], "values": {"mean_charges_e": {"Cs": 0.81, "Rb": 0.82, "Ge": 1.19, "Se": -0.94, "S": -0.94}, "mean_basin_volumes_Å3": {"Cs": 39.8, "Rb": 29.2, "Ge": 14.9, "Se": 43.4, "S": 33.9}}, "structure": {"cell": {"a": 14.084, "b": 7.149, "c": 10.221, "beta": 127.2}, "sites": [["Cs", "4i", 0.2087, 0, 0.8248], ["Rb", "4i", 0.4188, 0, 0.6478], ["Ge", "4i", 0.1171, 0, 0.1833], ["Se", "4i", 0.1107, 0, 0.4019], ["Se", "4i", 0.3028, 0, 0.2431], ["S", "4g", 0, 0.2354, 0]], "relaxed_in": "r²SCAN+rVV10", "starting_structure": "a calculated one from the Open Quantum Materials Database"}, "ground_state": {"method": "r²SCAN+rVV10", "program": "our DFT code", "energy_above_hull_meV_per_atom": 1, "magnetic_order": "none"}, "run_times": {"this_property": ["Our DFT code, r²SCAN+rVV10 single point with Bader charges (12 atoms, 108 k-points): 25 s on 16 vCPUs (AMD EPYC)."]}}